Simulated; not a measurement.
{"formula": "SrFeTeO6", "space_group": "C2", "property": "phonon spectrum", "method": {"name": "harmonic phonons by finite displacements in r²SCAN+U", "program": "The DFT code for the forces and phonopy 4.13 for the interpolation, with our own scripts for the force constants and sums", "known_error": "In our tests of r²SCAN on magnetic insulators, mostly with a U, the highest optical frequency at Γ, without any longitudinal shift, was typically 1% from the measured one and at worst 35% (17 crystals), and the entropy, which lacks the spins' part, up to 22% too low (4)."}, "notes": ["The force constants are from frozen waves at 6 distinct wavevectors, on a superlattice that is at least 10 Å across.", "The LO–TO splitting is from Born charges and ε∞ found by perturbation theory with PBEsol+U, on the crystal as relaxed in PBEsol+U, with a U of 3.5 eV on Fe, so the longitudinal modes and the highest frequency are less sure than the rest.", "The optical frequencies at Γ are without the shift of the longitudinal modes.", "The sums over the modes are given whether or not the crystal survives to each temperature, and leave out anharmonicity, thermal expansion and the spins' part.", "An instability between the calculated wavevectors could be missed, as could a weak one to a uniform strain.", "The Debye temperature is that of a Debye spectrum with the same mean frequency, and can lie far from the usual one, which rests on the sound waves.", "The dispersion's lines are in the reciprocal axes of the conventional cell, and run from Γ up to the wave that doubles the primitive cell. A point with * is interpolated, which is least sure for the lowest branches, and can make a real mode imaginary. At ζ = 0 the longitudinal modes have their shift for that direction.", "Wavevectors q are in the reciprocal axes of the conventional cell. After ≡ comes the shortest equivalent one.", "The values leave out spin–orbit coupling.", "The remaining notes are on the crystal's structure and ground state.", "In our tests on oxides, the gap in r²SCAN with a U missed measured ones by 0.5 eV on average, and was about as often too wide as too narrow.", "r²SCAN+U can choose the wrong magnetic order, or give one to a crystal that really has none."], "caution": "The crystal's structure or ground state is in some doubt; see the notes after the results.", "structure": {"cell": {"a": 5.253, "b": 8.723, "c": 5.397, "beta": 91.58}, "sites": [["Sr", "2a", 0, 0, 0], ["Fe", "2b", 0, 0.6714, 0.5], ["Te", "2b", 0, 0.3326, 0.5], ["O", "4c", 0.1162, 0.507, 0.6988], ["O", "4c", 0.1811, 0.1975, 0.714], ["O", "4c", 0.1918, 0.8162, 0.6903]], "relaxed_in": "r²SCAN+U (U = 2.5 eV on Fe)", "starting_structure": "a calculated one from the Open Quantum Materials Database"}, "values": {"has_imaginary_modes": false, "highest_frequency_cm-1": 726, "optical_frequencies_at_gamma_cm-1": [124, 124, 141, 169, 190, 220, 245, 258, 296, 299, 333, 356, 403, 404, 431, 515, 550, 568, 574, 593, 624, 675, 702, 716], "highest_longitudinal_frequency_at_gamma_cm-1": 725, "frequencies_at_zone_boundary_cm-1": {"q = (1, 0, 1/2) ≡ (0, 1, 1/2)": [31, 81, 111, 130, 131, 147, 194, 199, 219, 253, 256, 286, 290, 334, 342, 380, 424, 498, 539, 558, 581, 587, 607, 626, 665, 708, 715], "q = (1/2, 1/2, 1/2)": [56, 79, 110, 123, 128, 157, 195, 214, 223, 250, 262, 267, 290, 359, 366, 412, 440, 458, 544, 560, 565, 585, 614, 624, 672, 710, 714], "q = (1, 0, 0) ≡ (0, 1, 0)": [63, 77, 102, 107, 135, 146, 204, 209, 227, 248, 263, 278, 293, 328, 335, 378, 433, 474, 539, 564, 570, 588, 619, 626, 676, 699, 726], "q = (1/2, 1/2, 0)": [66, 81, 108, 117, 135, 149, 193, 218, 223, 256, 258, 273, 288, 353, 362, 412, 436, 470, 537, 561, 569, 597, 604, 628, 670, 708, 722], "q = (0, 0, 1/2)": [66, 67, 101, 108, 109, 168, 185, 189, 209, 242, 259, 288, 304, 336, 354, 403, 412, 433, 516, 553, 577, 586, 594, 662, 671, 711, 715]}, "dispersion_cm-1": {"(ζ, 0, 0)": {"ζ = 0": [0, 0, 0, 124, 127, 142, 169, 204, 220, 258, 296, 299, 310, 346, 356, 403, 429, 490, 515, 551, 574, 593, 605, 625, 675, 714, 716], "ζ = 1/2*": [77, 84, 106, 116, 140, 152, 188, 200, 221, 248, 262, 273, 325, 340, 351, 418, 432, 487, 518, 565, 573, 604, 604, 615, 671, 714, 718], "ζ = 1": [63, 77, 102, 107, 135, 146, 204, 209, 227, 248, 263, 278, 293, 328, 335, 378, 433, 474, 539, 564, 570, 588, 619, 626, 676, 699, 726]}, "(0, ζ, 0)": {"ζ = 0": [0, 0, 0, 124, 136, 141, 169, 190, 223, 245, 258, 298, 314, 333, 360, 404, 418, 431, 550, 565, 568, 588, 624, 625, 675, 702, 725], "ζ = 1/2*": [39, 57, 107, 113, 130, 138, 158, 195, 224, 248, 279, 281, 323, 326, 334, 395, 428, 453, 542, 570, 570, 581, 621, 627, 675, 701, 725], "ζ = 1": [63, 77, 102, 107, 135, 146, 204, 209, 227, 248, 263, 278, 293, 328, 335, 378, 433, 474, 539, 564, 570, 588, 619, 626, 676, 699, 726]}, "(0, 0, ζ)": {"ζ = 0": [0, 0, 0, 124, 126, 169, 174, 193, 220, 245, 268, 296, 299, 335, 356, 403, 409, 432, 515, 551, 574, 582, 593, 662, 675, 713, 716], "ζ = 1/4*": [41, 45, 70, 118, 119, 169, 179, 192, 214, 244, 263, 294, 300, 336, 355, 403, 411, 432, 515, 552, 576, 584, 593, 662, 673, 711, 716], "ζ = 1/2": [66, 67, 101, 108, 109, 168, 185, 189, 209, 242, 259, 288, 304, 336, 354, 403, 412, 433, 516, 553, 577, 586, 594, 662, 671, 711, 715]}}, "density_of_states": {"bin_width_cm-1": 40, "percent_of_modes": [0, 5, 8, 8, 6, 6, 8, 6, 7, 1, 6, 3, 1, 5, 10, 6, 4, 6, 1]}, "mean_frequency_cm-1": 368, "mean_frequency_by_element_cm-1": {"Sr": 124, "Fe": 299, "Te": 240, "O": 441}, "debye_temperature_of_the_mean_frequency_K": 705, "widest_gap_cm-1": 23, "branch_groups": [{"branches": 15, "range_cm-1": [0, 366], "kinetic_energy_percent": {"O": 48, "Sr": 20, "Te": 16, "Fe": 16}}, {"branches": 10, "range_cm-1": [378, 676], "kinetic_energy_percent": {"O": 89}}, {"branches": 2, "range_cm-1": [699, 726], "kinetic_energy_percent": {"O": 93}}], "zero_point_energy_meV_per_atom": 68.4, "vibrational_free_energy_meV_per_atom": {"50 K": 68, "100 K": 66, "200 K": 57, "298 K": 40, "600 K": -46, "1000 K": -215}, "vibrational_entropy_J_per_K_mol_atoms": {"50 K": 1.5, "100 K": 5.2, "200 K": 12.9, "298 K": 19.6, "600 K": 34.4, "1000 K": 46.5}, "isochoric_heat_capacity_J_per_K_mol_atoms": {"50 K": 3.2, "100 K": 7.8, "200 K": 14.7, "298 K": 18.7, "600 K": 23.0, "1000 K": 24.2}, "isochoric_specific_heat_at_298_K_J_per_g_K": 0.459, "mean_on_site_force_constant_N_per_m": {"Sr": 94, "Fe": 378, "Te": 689, "O": 217}, "rms_displacement_along_one_axis_at_298_K_Å": {"Sr": 0.092, "Fe": 0.077, "Te": 0.072, "O": 0.094}, "rms_displacement_along_one_axis_at_0_K_Å": {"Sr": 0.042, "Fe": 0.039, "Te": 0.031, "O": 0.058}, "rms_displacement_by_axis_at_298_K_Å": {"Sr": {"a": 0.096, "b": 0.101, "c": 0.079}, "Fe": {"a": 0.072, "b": 0.068, "c": 0.09}, "Te": {"a": 0.066, "b": 0.066, "c": 0.082}, "O": {"a": 0.091, "b": 0.093, "c": 0.099}}}, "ground_state": {"method": "r²SCAN+U", "program": "dft", "energy_above_hull_meV_per_atom": 17, "magnetic_order": "ferromagnetic", "kind_of_order_is_decided_in_this_method": false}, "notes_on_the_results": {"notes": ["The zone's boundary is listed only where a wave doubles the cell. The softest mode there has 39% of its kinetic energy on Sr, 28% on Te, 21% on O and 11% on Fe.", "The forces are those of its calculated ferromagnetic order at 0 K.", "The remaining notes are on the crystal's structure and ground state.", "The magnetic order is undecided, since the lowest states are too close to rank with confidence.", "The gap depends on the order: in r²SCAN+U and on the same k-points, another state, with opposed spins and no net moment, has a gap that is 0.08 eV wider."]}, "run_times": {"this_property": ["r²SCAN+U single point, 131 runs (spin-polarised): from 15 s (9 atoms, 480 k-points) to 3.0 min (18 atoms, 240 k-points) on 16 vCPUs, summing to 2.6 h.", "PBEsol+U single point, 10 runs (9 atoms, spin-polarised): from 11 s (45 k-points, light settings) to 55 s (300 k-points) on 4 vCPUs (Intel Xeon), summing to 4.3 min.", "PBEsol+U search for the lowest filling of the orbitals, 2 runs (9 atoms, 3×3×3 k-mesh, spin-polarised, light settings): 11 to 12 s each on 4 vCPUs (Intel Xeon).", "PBEsol+U relaxation (9 atoms, 144 k-points, spin-polarised, 9 steps): 29 s on 16 vCPUs (Intel Xeon).", "PBEsol+U single point with band energies (9 atoms, 300 k-points, bands at 271 k-points, spin-polarised): 31 s on 16 vCPUs (Intel Xeon).", "PBEsol+U single point with band energies, 2 runs (9 atoms, 300 k-points, spin-polarised): 43 s (bands at 38 k-points) and 70 s (bands at 22 k-points) on 4 vCPUs (Intel Xeon).", "PBEsol+U DFPT permittivity and Born charges with their ground state (9 atoms, 300 k-points, further k-points of its own for the field's response, spin-polarised): 1.7 min on 16 vCPUs (Intel Xeon).", "phonopy, phonon spectrum and thermal properties from given force constants (9 atoms): 3 s on 4 vCPUs (Intel Xeon).", "phonopy, phonon density of states from given force constants (9 atoms): 2 s on 4 vCPUs (Intel Xeon).", "phonopy, phonon dispersion from given force constants (9 atoms): 2 s on 4 vCPUs (Intel Xeon).", "Together these used 43 vCPU-hours."]}}